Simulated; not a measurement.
{"formula": "UZr2Se6", "space_group": "P-31m", "property": "magnetic ground state among collinear orders", "method": {"name": "r²SCAN+rVV10", "program": "dft", "known_error": "On compounds of Ce, Yb and the actinides in our tests, it told rightly whether a magnet has a net moment or is an antiferromagnet in 29 of 41, and gave moments to 30 of 43 that have no magnetic order. Its competing phases and elements may have used any of our builds. Put on one zero, their energies agreed within 0.13 meV per atom in nine of ten, but about one magnetic run in fifty ended in another state."}, "notes": ["The moments are spins alone, and a site's is that within a sphere whose radius is about 0.4 of its atom's shortest bond.", "The values with spin–orbit coupling rest on a further run, with no atom moved and the spins started along c. All the others leave it out. A small change in an actinide's spin doesn't show that the coupling matters little.", "A partly filled 5f shell has several states in r²SCAN, and a calculation can end in one that is up to 0.1 eV per atom above the lowest, with another gap and another ranking of the magnetic orders.", "The moments on uranium are the spins alone, without the orbital moment, which opposes the spin and is usually as large or larger. The real moments on uranium, and their order, may be quite different, or they may vanish.", "r²SCAN puts the filled 5f levels of uranium too high and the empty ones too low, so the real gap may be much wider than r²SCAN's."], "caution": "Some of these results are doubtful; see the notes after them.", "values": {"magnetic_order": "antiferromagnetic", "kind_of_order_is_decided_in_this_method": true, "net_moment_μB_per_formula_unit": 0.0, "site_moments_μB": {"U": [1.9, -1.9], "Se": [0.03, -0.03]}, "with_spin_orbit": {"sizes_of_spin_moments_μB": {"U": 1.75}}, "without_it_on_the_same_k_points": {"sizes_of_spin_moments_μB": {"U": 1.9}}, "list_of_orders": [{"order": "the ground state's order (spins opposed in none of the U–U pairs at 6.16 Å, all at 6.77 Å and half at 6.81 Å)", "energy_meV_per_magnetic_atom": -2.9}, {"order": "spins opposed in all of the U–U pairs at 6.16 Å, none at 6.77 Å and none at 6.81 Å", "energy_meV_per_magnetic_atom": -1.8}, {"order": "spins opposed in none of the U–U pairs at 6.16 Å, none at 6.77 Å and all at 6.81 Å", "energy_meV_per_magnetic_atom": -1.3}, {"order": "spins opposed in all of the U–U pairs at 6.16 Å, none at 6.77 Å and all at 6.81 Å", "energy_meV_per_magnetic_atom": -1.2}, {"order": "parallel spins", "energy_meV_per_magnetic_atom": 0}]}, "structure": {"cell": {"a": 6.794, "c": 6.157}, "sites": [["U", "1a", 0, 0, 0], ["Zr", "2c", "1/3", "2/3", 0], ["Se", "6k", 0.3464, 0, 0.2503]], "relaxed_in": "r²SCAN+rVV10", "starting_structure": "a calculated one from the Alexandria database"}, "ground_state": {"method": "r²SCAN+rVV10", "program": "dft", "energy_above_hull_meV_per_atom": 35}, "notes_on_the_results": {"notes": ["By their coarse meshes of k-points, the list's energies can be several meV off.", "Spins are parallel out to 6.16 Å, and opposed in 2/3 of the U–U pairs at 6.79 Å and in 2/3 at 9.17 Å. The spins form alternating (100) layers, 5.9 Å apart. With its spins parallel, the net moment is 2.00 μB per formula unit, which counts the spin outside the spheres too.", "This is the lowest state found from 17 collinear starts. The list's distances and energies, per U, are from rougher runs with fewer k-points, on one structure close to the final one. With the two compared states relaxed and with the full k-points, this state lies 2.9 meV per U below parallel spins. In the list, the states at −1.8 and 0 are metals.", "The starting structure's symmetry leaves electrons in a partly filled degenerate level, so strains that split it were tried too, and led to this state. Parallel spins weren't found with the same distortion, so the small difference between the two may hold more than a coupling of the spins.", "Spin–orbit coupling, which the search of orders leaves out, splits an f shell's levels by itself, so the real crystal may gain nothing by distorting.", "A distortion to a lower symmetry strains the crystal by up to 0.4% and shifts atoms by up to 0.03 Å, which is averaged out in the structure that is given. Before that averaging, U has 6 Se (2 at 2.80 and 4 at 2.82 Å).", "The ground state's band edges weren't searched for again with spin–orbit coupling, so its gap with that may be too wide."]}}